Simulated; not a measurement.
{"formula": "Ba2SrRhO6", "space_group": "C2/m", "property": "surface energy and band edges", "of": {"face": "(0 0 1)", "termination": "half a plane of Sr, with O at 1.09 Å beneath it as cut"}, "method": {"name": "r²SCAN on a slab, with HSE06 for the band edges that are marked so", "program": "dft", "known_error": "Magnets with a gap are untested, and on ten faces of other crystals ionisation energies were on average 0.8 eV too low in r²SCAN and 0.4 eV off in HSE06, and up to 1.7 and 1.1 too low."}, "notes": ["The slab was started in the crystal's magnetic order, and no other was tried at the face.", "The moments are sizes, for each element's outermost atoms, however deep those lie. Each is within a sphere whose radius is about 0.4 of its atom's shortest bond, so a change in that bond at the face changes the value by that alone.", "The cut leaves half of one plane on each side, and a face that ends in a whole plane can have very different values.", "The cut breaks 19.3 Ba–O (2.73 to 3.33 Å) and 9.7 Sr–O (2.39 to 2.40 Å) bonds per nm², for the two new faces together.", "The slab's atoms weren't shaken in DFT, so any distortion that orders the orbitals at the face may have been missed. In our tests with a U on six faces whose ions have a choice of orbitals, shaking lowered two surface energies, by 12 and 23%.", "The slab is bare and stoichiometric. A learned potential (PET-OMat) chose its cut and starting positions, from which r²SCAN relaxed it, with its middle held. A reconstruction may have been missed.", "The remaining notes are on the crystal's structure and ground state.", "r²SCAN can choose the wrong magnetic order, or give one to a crystal that really has none."], "caution": "Some of these results are doubtful; see the notes after them.", "structure": {"cell": {"a": 10.387, "b": 5.984, "c": 6.109, "beta": 125.04}, "sites": [["Ba", "4i", 0.2468, 0, 0.7417], ["Sr", "2a", 0, 0, 0], ["Rh", "2d", 0, 0.5, 0.5], ["O", "4i", 0.2793, 0, 0.2175], ["O", "8j", 0.0343, 0.2732, 0.3149]], "relaxed_in": "r²SCAN", "starting_structure": "a calculated one from the Alexandria database", "slab": {"atoms": 160, "thickness_A": 20.0, "surface_cell": {"a": 11.98, "b": 11.97, "gamma": 119.9}}}, "values": {"surface_energy_J_per_m2": 0.98, "ionisation_energy_eV": 2.97, "electron_affinity_eV": 2.32, "ionisation_energy_hse06_eV": 3.49, "electron_affinity_hse06_eV": 2.04, "gap_at_face_eV": 0.65, "tensile_surface_stress_averaged_over_directions_N_per_m": 1.0, "outer_atoms_move_out_from_slab_middle_A": {"Sr": -0.12}, "moment_within_spheres_of_topmost_atoms_μB": {"Rh": 1.19}, "their_moment_within_spheres_in_the_crystal_μB": {"Rh": 1.28}}, "ground_state": {"method": "r²SCAN", "program": "dft", "energy_above_hull_meV_per_atom": 0, "magnetic_order": "antiferromagnetic"}, "notes_on_the_results": {"notes": ["The surface stress isn't converged with thickness: a thinner slab gives 1.2 N/m.", "The remaining notes are on the crystal's structure and ground state.", "The crystal's relaxation began in space group P2_1/c with 20 atoms in the primitive cell, and ended within 0.03 Å of the higher symmetry of space group C2/m.", "In its magnetic order, a distortion shifts atoms by up to 0.01 Å, which is averaged out in the structure that is given.", "Without a U, the gap in r²SCAN of a compound with moments on an open d shell can be several times too narrow.", "The ground state leaves out spin–orbit coupling, which is strong on Rh, and can change or remove the moments, and with them the order and any gap."]}, "run_times": {"this_property": ["The learned potential PET-OMat, first guess at the structure, which DFT may not use (40 atoms): 13 s on 4 vCPUs (AMD EPYC).", "The learned potential PET-OMat, screening and relaxations of candidate slabs, 5 runs: from 12 s (at most 96 atoms) to 14 min (at most 200 atoms, 6 faces) on 16 vCPUs, summing to 24 min.", "r²SCAN single point, 15 runs (spin-polarised): from 41 s (40 atoms, 4×4×4 k-mesh) to 9.2 min (120 atoms, 16 k-points, cell with vacuum) on 16 vCPUs, summing to 56 min.", "r²SCAN single point (120 atoms, 49 k-points, spin-polarised, cell with vacuum): 13 min on 32 vCPUs (Intel Xeon).", "r²SCAN relaxation in a fixed cell, 6 runs (spin-polarised, cell with vacuum): from 3.1 min (80 atoms, 9 k-points, 6 steps) to 9.0 min (120 atoms, 9 k-points, 9 steps) on 16 vCPUs, summing to 30 min.", "r²SCAN single point with band energies, 5 runs (spin-polarised): from 13 s (20 atoms, 64 k-points, bands at 1 k-point) to 11 min (160 atoms, 9 k-points, bands at 14 k-points, cell with vacuum) on 16 vCPUs, summing to 28 min.", "HSE06 single point with band energies (20 atoms, 24 k-points, bands at 7 k-points, spin-polarised): 42 s on 16 vCPUs (AMD EPYC).", "HSE06 single point, 3 runs (4 k-points, spin-polarised, cell with vacuum): from 4.7 min (80 atoms) to 20 min (120 atoms) on 16 vCPUs (AMD EPYC), summing to 30 min.", "Together these used 52 vCPU-hours.", "These runs were for 3 cuts of its faces together."]}}